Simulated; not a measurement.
{"formula": "SrHo2O4", "space_group": "Pnma", "property": "elastic stiffness", "method": {"name": "r²SCAN, from the stresses under strains of about 1% with the atoms relaxed, at 0 K", "program": "our DFT code", "known_error": "In our tests of r²SCAN on semiconductors and insulators without moments, the bulk modulus was typically 6% from the measured one (167 crystals), and the shear modulus 4%, mostly too high (57)."}, "notes": ["The constants are the independent ones, in Voigt's notation, with x along a and y in the plane of a and b.", "The first three moduli are a polycrystal's, as Hill's means of Reuss's and Voigt's bounds, and they give the sound speeds and the Debye temperature. The hydrostatic bulk modulus is a single crystal's, in the limit of zero pressure. The minimum conductivity is Cahill's estimate of what vibrations alone would carry in the same solid fully disordered, at high temperature, and isn't the crystal's.", "An elastically stable crystal can still have unstable vibrations.", "With 4f held in the core, any softening from those electrons' order or their response to a strain is left out. In our tests on 19 such crystals of trivalent lanthanides, eight of them elements, the bulk modulus was typically 4% from the measured one.", "The remaining notes are on the crystal's structure and ground state.", "Ho is calculated as trivalent, with its 4f electrons held in the core, so their moment and levels are left out. Its PAW file is pslibrary's, regenerated with an added f projector that was set by agreement with VASP.", "The gap in r²SCAN is usually too narrow, but the 4f levels that are left out, above all Pr's and Tb's, can really lie inside a wide gap, and make the real one narrower still."], "values": {"bulk_modulus_GPa": 127, "shear_modulus_GPa": 72.0, "young_modulus_GPa": 182, "poisson_ratio": 0.26, "elastically_stable": true, "elastic_constants_GPa": {"C11": 180, "C12": 75.7, "C13": 64.5, "C22": 292, "C23": 92.1, "C33": 238, "C44": 76.4, "C55": 64.8, "C66": 63.4}, "density_g_per_cm3": 7.95, "hydrostatic_bulk_modulus_GPa": 124, "bulk_modulus_bounds_GPa": [124, 131], "shear_modulus_bounds_GPa": [71.1, 72.8], "universal_anisotropy_index": 0.18, "bulk_over_shear_modulus": 1.77, "young_moduli_along_x_y_z_GPa": [153, 241, 199], "linear_compressibilities_along_x_y_z_per_TPa": [3.98, 1.61, 2.5], "longitudinal_sound_speed_km_per_s": 5.3, "transverse_sound_speed_km_per_s": 3.01, "mean_sound_speed_km_per_s": 3.35, "debye_temperature_K": 410, "minimum_lattice_thermal_conductivity_W_per_m_K": 1.1}, "structure": {"cell": {"a": 10.026, "b": 3.387, "c": 11.854}, "sites": [["Sr", "4c", 0.2474, 0.25, 0.1499], ["Ho", "4c", 0.0768, 0.25, 0.3881], ["Ho", "4c", 0.0771, 0.25, 0.8898], ["O", "4c", 0.0743, 0.25, 0.5773], ["O", "4c", 0.2887, 0.25, 0.8264], ["O", "4c", 0.3751, 0.25, 0.5198], ["O", "4c", 0.4847, 0.25, 0.2835]], "relaxed_in": "r²SCAN", "starting_structure": "a calculated one from the Materials Project"}, "ground_state": {"method": "r²SCAN", "program": "our DFT code", "energy_above_hull_meV_per_atom": 0, "magnetic_order_without_4f_moments": "none"}, "run_times": {"this_property": ["Our DFT code, r²SCAN relaxation in a fixed cell for the elastic constants, 7 runs (28 atoms, 60 k-points): from 19 s to 31 s (both of those: 5 steps) on 16 vCPUs (AMD EPYC), summing to 3.2 min."]}}